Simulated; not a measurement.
{"material": "amorphous Al₅₂B₃₅P₁₃ oxide", "nominal_atomic_percent": {"Al": 19.77, "B": 13.31, "O": 61.98, "P": 4.94}, "how_its_cells_were_made": "The learned potential PET-MAD-S 1.6 cooled 6 melts of about 100 atoms (starting temperature 3500 to 3900 K) at 97 to 110 K/ps, with its pressure corrected to DFT's, to 45% of their starting temperature, and then to 300 K in a few ps. VASP, in r²SCAN+rVV10 without spin, then relaxed each glass's atoms and volume at 0 K. Springs kept the hot anions from pairing. So fast a quench leaves more disorder than a real glass has, and the composition may really crystallise or unmix.", "cell": "Number 1 of 6. One cell's values scatter about the glass's.", "atoms_in_the_cell": {"Al": 20, "B": 13, "O": 62, "P": 5}, "structure": {"method": "A learned potential's quench, last relaxed in r²SCAN+rVV10 by our DFT code.", "cubic_cell_side_angstrom": 10.856, "positions_angstrom": {"Al": [[9.46, 10.51, 2.38], [10.04, 7.73, 5.33], [9.76, 3.73, 7.91], [7.94, 1.15, 6.95], [8.52, 2.76, 2.56], [3.28, 4.14, 7.89], [4.21, 5.73, 10.8], [5.46, 2.75, 1.02], [5.01, 8.72, 1.16], [7.93, 9.51, 0.25], [0.13, 10.71, 10.71], [0.5, 1.62, 2.62], [1.25, 4.93, 9.4], [1.41, 7.03, 4.1], [7.9, 5.75, 3.78], [6.35, 4.92, 2.05], [10.02, 2.49, 10.59], [3.3, 1.09, 7.68], [9.34, 3.06, 4.98], [0.92, 4.91, 6.05]], "B": [[3.3, 10.78, 4.99], [7.28, 9.81, 5.22], [8.83, 4.9, 0.83], [1.07, 0.35, 6.25], [5.24, 10.81, 6.23], [3.24, 8.8, 3.53], [8.08, 5.36, 9.35], [9.32, 9.56, 6.73], [10.2, 0.92, 8.08], [7.3, 9.25, 2.91], [0.82, 9.92, 4.12], [3.43, 4.12, 5.15], [6.64, 7.07, 10.29]], "O": [[8.4, 4.08, 3.9], [8.42, 4.81, 8.19], [10.13, 8.53, 6.9], [0.31, 10.68, 2.95], [5.09, 4.52, 0.83], [3.27, 5.13, 9.44], [6.2, 5.88, 3.43], [2.42, 9.92, 4.12], [3.05, 2.55, 8.45], [6.79, 5.9, 9.59], [4.06, 3.43, 4.05], [10.37, 0.92, 9.48], [8.02, 5.59, 1.71], [8.56, 9.46, 5.53], [0.38, 8.54, 4.12], [8.97, 5.37, 10.41], [5.78, 1.89, 10.44], [3.09, 10.52, 8.71], [4.32, 9.67, 10.71], [4.21, 2.03, 1.97], [0.71, 6.66, 9.12], [6.64, 10.56, 6.2], [3.01, 7.59, 4.05], [2.48, 8.33, 9.71], [0.11, 9.12, 9.63], [0.61, 0.79, 7.43], [0.13, 1.48, 0.9], [3.94, 0.97, 4.19], [10.23, 2.5, 3.56], [5.38, 7.17, 0.13], [9.57, 9.98, 0.68], [6.65, 9.25, 1.64], [4.06, 4.24, 6.33], [8.24, 2.29, 10.3], [8.19, 1.87, 5.44], [1.92, 10.46, 0.1], [9.41, 3.69, 1.16], [9.4, 2.05, 7.71], [4.36, 10.01, 5.54], [6.93, 1.55, 8.31], [2.16, 4.54, 4.9], [0.52, 6.49, 5.48], [0.85, 7.54, 0.59], [10.3, 3.96, 6.2], [1.17, 5.03, 0.37], [4.86, 0.97, 6.97], [3.06, 6.48, 1.09], [8.47, 1.03, 2.33], [1.04, 6.15, 2.61], [4.01, 9.07, 2.49], [6.81, 3.19, 2.02], [10.78, 3.67, 9.38], [9.14, 10.68, 7.51], [2.45, 0.55, 6.08], [2.05, 2.19, 3.14], [8.62, 9.08, 2.88], [1.6, 4.73, 7.64], [6.62, 9.51, 4.06], [7.28, 10.8, 10.16], [0.36, 10.61, 5.29], [8.77, 6.83, 4.69], [7.55, 8.04, 10.29]], "P": [[2.97, 9.85, 10.05], [3.54, 2.16, 3.33], [0.94, 7.92, 9.89], [1.55, 6.22, 1.21], [7.1, 1.42, 9.8]]}}, "density": {"method": "The volume that VASP's r²SCAN+rVV10 gave after the learned potential's quench.", "known_error": "It was 4% from the measured density (root mean square) in 45 oxide glasses and dense films.", "g_per_cm3": 2.37}, "thermal_conductivity": {"method": "Calculated by the harmonic theory of Allen and Feldman, in r²SCAN+rVV10 without spin, by our plane-wave PAW DFT code. That relaxed the cell's atoms again at its volume, to 0.003 eV/Å, and found its force constants by perturbation theory, at 500 eV and Γ. They were interpolated to 4×4×4 wavevectors, with the long-ranged forces of the Born charges. A mode's diffusivity sums its couplings to the others by the heat flux, and we gave that sum's delta function a Gaussian's standard deviation of 1.7 meV, which is four spacings of the lower half of the modes. The modes have Bose–Einstein statistics, and the structure is frozen at every temperature. Anharmonicity, the long free paths of sound waves, any electrons' heat and a film's interfaces are left out.", "known_error": "It usually reads low, and it failed its check on films. For about 55 bulk oxide glasses at room temperature, it gave a median 0.8 of the measured value, and 0.65 to 1.1 for eight in ten. About a quarter of those were measured as diffusivities, which we multiplied by our own heat capacities. For 19 oxide and nitride films the median was 0.8 too, but that range was 0.5 to 1.6, and it predicted the changes between one laboratory's films no better than assuming none. In–Zn and In–Ga–Zn oxides read 0.45 to 0.75, and no oxide of Hf or Zr could be checked. Other temperatures are nearly unchecked, and the cold values can be much lower still, as Si₃N₄'s was at 100 K.", "at_300_k_w_per_m_k": 0.818, "along_x_y_and_z_at_300_k_w_per_m_k": [0.774, 0.783, 0.897], "by_temperature_w_per_m_k": {"100 K": 0.372, "150 K": 0.536, "200 K": 0.658, "250 K": 0.749, "300 K": 0.818, "400 K": 0.911, "500 K": 0.969, "600 K": 1.01}}, "dielectric_response": {"method": "Perturbation theory in r²SCAN+rVV10 by our DFT code, on a shifted 2×2×2 mesh, with the ions' part from the harmonic modes at Γ. One soft mode can dominate that part in a cell.", "known_error": "These weren't themselves checked against measurements. In 356 oxide cells both constants were a median 2% above those of a method in VASP, whose static constant erred by about 25% against measured oxides. That one was 1.6 to 1.8 times too high for five of nine films with much La or Zr, and only 0.4 to 0.6 of the four highest measured constants, those of Nb₂O₅, SrTa₂O₆, LaLuO₃ and a bismuth borate.", "electronic_dielectric_constant": 2.32, "static_dielectric_constant": 5.01, "mean_born_charges_e": {"Al": 2.67, "B": 2.21, "O": -1.6, "P": 3.45}}, "run_times": ["r²SCAN+rVV10 relaxation, perturbation theory with a field and Allen–Feldman sums in our DFT code (100 atoms): 332 s on 16 vCPUs (AMD EPYC)."]}